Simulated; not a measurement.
{"formula": "La2MgRhO6", "space_group": "P-1", "property": "plasma frequency and Fermi velocity", "method": {"name": "r²SCAN", "program": "The DFT code and BoltzTraP2 26.3.1", "known_error": "In our tests on 28 metals, its plasma frequencies missed the measured ones by 13% in the median and were mostly too high, most of all in the magnets Fe and FeSn, at 1.7 and 2.6 times the measured."}, "notes": ["BoltzTraP2 interpolated the bands from 2313 irreducible k-points. The sums over the Fermi surface are at 300 K, without spin–orbit coupling. The plasma frequency is Drude's, unscreened. All electrons are taken to have one mean free path λ, which isn't calculated. Correlations that make electrons heavier are left out.", "These are the figures of the magnetic order that is given, and can change much with that order.", "The remaining notes are on the crystal's structure and ground state.", "Without a U, r²SCAN can turn an insulating oxide or halide with moments into a metal.", "r²SCAN can give a metal moments that are too large, or that the real one lacks, and can choose the wrong order."], "caution": "Some of these results are doubtful; see the notes after them.", "structure": {"cell": {"a": 5.495, "b": 5.516, "c": 5.531, "alpha": 60.91, "beta": 61.45, "gamma": 61.6}, "sites": [["La", "2i", 0.2456, 0.2501, 0.2559], ["Mg", "1a", 0, 0, 0], ["Rh", "1h", 0.5, 0.5, 0.5], ["O", "2i", 0.1866, 0.3204, 0.7232], ["O", "2i", 0.2313, 0.8148, 0.6813], ["O", "2i", 0.3337, 0.7468, 0.1733]], "relaxed_in": "r²SCAN", "starting_structure": "a calculated one from the Alexandria database"}, "values": {"plasma_frequency_eV": 0.87, "rms_fermi_velocity_1e5_m_per_s": 1.18, "resistivity_times_mean_free_path_1e-16_ohm_m2": 80.5, "lowest_plasma_frequency_eV": 0.7, "highest_plasma_frequency_eV": 1.07, "resistivity_times_mean_free_path_along_best_axis_1e-16_ohm_m2": 55.8, "resistivity_times_mean_free_path_along_worst_axis_1e-16_ohm_m2": 122, "spin_polarisation_of_current_percent": -100}, "ground_state": {"method": "r²SCAN", "program": "dft", "energy_above_hull_meV_per_atom": 9, "magnetic_order": "ferromagnetic"}, "notes_on_the_results": {"notes": ["The plasma frequency is 1.07 eV at 13° from b, 0.82 at 19° from [1−10] and 0.70 at 5° from the normal to the ab plane, with a root mean square of 0.87.", "The resistivity times λ is 55.8 × 10⁻¹⁶ Ω m² at 13° from b, 89.7 at 23° from [1−10] and 122 at 13° from the normal to the ab plane, with a harmonic mean of 80.5.", "The mean plasma frequency is 0.00 eV for the majority spin and 0.87 eV for the minority spin, which add in squares. In these sums the two spins have 0.00 and 0.26 states per eV and atom. With one relaxation time, the current's spin polarisation is 100%, in favour of the minority spin.", "In this method it has few carriers, whose number rests on a slight overlap of the bands, so these figures are only rough.", "The remaining notes are on the crystal's structure and ground state.", "The crystal's relaxation began in space group R-3 with 10 atoms in the primitive cell, and didn't keep that symmetry.", "The crystal lies 9 meV per atom above another structure of this formula, a measured one (COD 1521886) in space group P2_1/c.", "The ground state leaves out spin–orbit coupling, which is strong on Rh, and can change or remove the moments, and with them the order and any gap."]}, "run_times": {"this_property": ["r²SCAN single point with band energies, 7 runs (10 atoms, 9×9×9 k-mesh, spin-polarised): from 31 s (bands at 325 k-points) to 49 s (bands at 771 k-points) on 16 vCPUs (AMD EPYC), summing to 5.0 min.", "BoltzTraP2, band interpolation and Boltzmann transport, 3 runs (10 atoms, 5 bands): from 5 s (325 irreducible k-points) to 21 s (2,313 irreducible k-points) on 4 vCPUs (AMD EPYC), summing to 32 s.", "Together these used 82 vCPU-minutes."]}}